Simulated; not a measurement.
{"formula": "LiCe2TiO6", "space_group": "P2_1/c", "property": "magnetic ground state among collinear orders", "method": {"name": "r²SCAN+U (U = 1 eV on Ce and 1.4 eV on Ti)", "program": "dft", "known_error": "On oxides and halides of Ce and uranium we have tested it on only two measured magnets, which are too few to give its error."}, "notes": ["The moments are spins alone, and a site's is that within a sphere whose radius is about 0.4 of its atom's shortest bond.", "In our tests on UO₂, CeO₂ and CeF₃, the gap in r²SCAN+U was about 1 to 3 eV too narrow (against the measured gaps in Chen and Kaltsoyannis, J. Phys. Chem. C 126, 11426, 2022; Lukens et al., Chemical Science, 2023; and Itoh et al., Journal of Luminescence, 2009)."], "caution": "Some of these results are doubtful; see the notes after them.", "values": {"magnetic_order": "antiferromagnetic", "kind_of_order_is_decided_in_this_method": false, "net_moment_μB_per_formula_unit": 0.0, "site_moments_μB": {"Ce": [0.52, -0.52, 0.46, -0.46]}, "list_of_orders": [{"order": "the ground state's order (spins opposed in half of the Ce–Ce pairs at 3.81 Å, none at 3.90 Å, none at 3.95 Å, half at 5.12 Å and half at 5.16 Å)", "energy_meV_per_magnetic_atom": -1.9}, {"order": "spins opposed in half of the Ce–Ce pairs at 3.81 Å, none at 3.90 Å, all at 3.95 Å, half at 5.12 Å and half at 5.16 Å", "energy_meV_per_magnetic_atom": -1.7}, {"order": "spins opposed in half of the Ce–Ce pairs at 3.81 Å, all at 3.90 Å, all at 3.95 Å, half at 5.12 Å and half at 5.16 Å", "energy_meV_per_magnetic_atom": -0.9}, {"order": "parallel spins", "energy_meV_per_magnetic_atom": 0}, {"order": "spins opposed in none of the Ce–Ce pairs at 3.81 Å, all at 3.90 Å, all at 3.95 Å, all at 5.12 Å and all at 5.16 Å", "energy_meV_per_magnetic_atom": 6.3}]}, "structure": {"cell": {"a": 5.404, "b": 5.686, "c": 9.36, "beta": 124.59}, "sites": [["Li", "2a", 0, 0, 0], ["Ce", "4e", 0.2316, 0.0648, 0.7483], ["Ti", "2d", 0.5, 0, 0.5], ["O", "4e", 0.1519, 0.1821, 0.4467], ["O", "4e", 0.2601, 0.7086, 0.4396], ["O", "4e", 0.3696, 0.04, 0.2592]], "relaxed_in": "r²SCAN+U (U = 1 eV on Ce and 1.4 eV on Ti)", "starting_structure": "a calculated one from the Alexandria database"}, "ground_state": {"method": "r²SCAN+U", "program": "dft", "energy_above_hull_meV_per_atom": 46}, "notes_on_the_results": {"notes": ["By their coarse meshes of k-points, the list's energies can be several meV off.", "The magnetic order is undecided, since the lowest states are too close to rank with confidence. One of them has a net moment of 1.0 μB per formula unit, and the values are for another. Spins are opposed in half of the Ce–Ce pairs at 3.80 Å and in none at 3.90 Å. The spins form alternating (1 1 −1) layers, 3.9 Å apart. The pairs that O bridges at over 140° are Ce–O–Ce at 5.13 Å (155°) and 5.18 Å (154°), half opposed.", "This is the lowest state found from 15 collinear starts. The list's distances and energies, per Ce, are from rougher runs with fewer k-points, on the structure relaxed from parallel spins. With the two compared states relaxed and with the full k-points, this state lies 3.0 meV per Ce below parallel spins. The list leaves out further states, from +1.2 up.", "The electrons with a U may settle in several states, and this is the lowest that a search found in this cell. The orbitals with a U have less symmetry than the starting structure, and the atoms were free to follow. The moment on Ce is the spin alone, without the orbital moment, which opposes the spin and is usually larger."]}}